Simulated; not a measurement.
{"material": "P6₃/mmc CrSb(10-10) on Pm-3m FeCo(110)", "family": "joints between two conductors", "design": {"substrate": "FeCo", "film": "CrSb", "fit": 1}, "method": "One abrupt interface between two stoichiometric slabs in vacuum, at 0 K, with the film strained to the substrate. Indices are on the axes of each space group's standard setting. Each crystal was relaxed beforehand in r²SCAN+rVV10 in VASP. The learned potential PET-MAD ranked its faces and endings, and with D3 chose the arrangement, and but for magnetic metals and some other magnets set the film's thinning and inner displacements and each slab's far face, which DFT holds as they are. r²SCAN+rVV10 in our DFT code (PAW, 480 eV, dipole correction) relaxed up to 6 Å on each side of the interface, and the same atoms of each slab alone, for up to three pairs of endings. The values are those of the pair with the highest work of separation less the cost of its two cuts, which is the potential's less what the bare slabs gain in DFT.", "check_against_measurements": {"summary": "The works were compared with published values for 30 pairs. The 6 pairs of solid elements, whose values rest on estimated surface energies, were 0.27 J/m² off (root mean square), but the 24 of a metal on a carbide, nitride or boride, mostly measured as liquid drops and then raised by 28% (the median by which the solid metals' calculated surface energies exceed their liquids' measured surface tensions), were 1.3 J/m² too high on average, and their differences hardly beat predicting none (1.15 against 1.26 J/m²). The work functions of 41 faces, nearly all of elements, were 0.31 eV off, and 0.11 eV too low on average. Works between other compounds, and the distance, are unchecked. About a fifth of the library was added after this comparison: most of its magnets, ordered alloys and semimetals, every crystal of over 24 atoms, and those with Pr, Nd or a noble gas.", "properties": {"work of separation": {"bar": "missed, with an error in a change of 1.18 J/m², against a bar of 0.45 and 1.44 for predicting no change", "least_change_taken_as_resolved": "1.45 J/m²"}, "contact potential": {"bar": "missed, with an error in a change of 0.41 eV, against a bar of 0.30 and 0.82 for predicting no change", "least_change_taken_as_resolved": "0.45 eV"}}}, "warnings": ["r²SCAN often makes a magnetic metal's moments too large, as it may CrSb's.", "Only one relative direction of the two magnets' spins was tried.", "Nothing tests how far the two crystals would react in time, or whether this interface could be grown. Other faces, endings or oxygen contents can give very different values."], "substrate": {"formula": "FeCo", "space_group": "Pm-3m", "lattice_lengths_A": [2.828, 2.828, 2.828], "face": "(110)", "cells_in_the_ending": 1, "outer_planes_before_relaxing": "FeCo, FeCo at 2.0 Å", "on_the_relaxed_bare_face": "each element's outermost atom lies at a depth of 0.0 Å for Fe and 0.1 Å for Co", "bare_work_function_eV": 5.02}, "film": {"formula": "CrSb", "space_group": "P6_3/mmc", "lattice_lengths_A": [4.161, 4.161, 5.501], "face": "(10-10)", "cells_in_the_ending": 1, "outer_planes_before_relaxing": "Sb, Cr₂ at 1.2 Å, Sb at 2.4 Å", "on_the_relaxed_bare_face": "each element's outermost atom lies at a depth of 0.0 Å for Sb and 1.2 Å for Cr", "space_group_note": "The group is that without the spins. The cell was relaxed in a magnetic order of lower symmetry.", "note": "The lattice lengths are the unstrained crystal's, and the bare levels the strained film's.", "bare_work_function_eV": 5.08}, "fit": "1 cell of CrSb(10-10) on 2 of FeCo(110), with [1-210] along [1-10], in 22.6 Å² and 40 atoms; the film is strained by +2.8% and −3.9% in the plane and +0.6% along its normal", "values": {"work_of_separation_J_per_m2": 2.73, "shortest_distance_across_A": 2.51, "contact_potential_eV": 0.06}, "standard_errors": {}, "definitions": {"work_of_separation_J_per_m2": "The energy to part the interface into two relaxed slabs, with the film still strained.", "shortest_distance_across_A": "The shortest distance between an atom of the substrate and one of the film.", "contact_potential_eV": "The film's work function less the substrate's, on the bare faces that join."}, "search": ["the learned potential PET-MAD, with D3's dispersion, relaxed 32 placings, and has a work of separation of 2.62 J/m² for this one", "FeCo ends, before relaxing and in one cell of its face, in FeCo, FeCo at 2.0 Å", "CrSb ends, before relaxing and in one cell of its face, in Sb, Cr₂ at 1.2 Å, Sb at 2.4 Å", "the potential has no spin, and was given Cr in place of Fe, Ni in place of Co and V in place of Cr", "in the search, ferromagnetic FeCo kept its bulk's structure throughout", "in the search, magnetic CrSb kept its bulk's structure throughout"], "other_endings": [], "bonding": "shortest distance across 2.51 Å (Sb–Co, the film's atom first); contacts within 1.17 times their covalent radii and 0.7 Å of both atoms' shortest: Sb–Co 8.8 per nm² at 2.51–2.53 Å, Sb–Fe 8.8 per nm² at 2.75–2.76 Å, Cr–Fe 17.7 per nm² at 2.87–3.10 Å", "magnetism": ["bulk CrSb is antiferromagnetic, with 3.4 µB on Cr, which came lowest from 6 collinear starts in VASP's r²SCAN before it was relaxed, by 107 meV for each magnetic atom; longer and non-collinear orders weren't tried, and the real crystal's may differ", "in our DFT code's spheres, which differ from VASP's, its magnetic atoms nearest the interface have 3.1 µB on Cr, against 3.4 µB on Cr at the bare face; inside the slab they have 3.2 µB on Cr", "CrSb's cells are counted as magnetic ones, and its slab's moments needn't cancel", "with spins started as in the bulk, the joined cell has 57.0 µB, and its parts 57.2"], "moments_of_the_structures_atoms_bohr_magnetons": [3.12, 1.97, 3.06, 1.94, 3.07, 1.94, 3.07, 1.95, 3.06, 1.94, 3.01, 1.81, 3.12, 1.97, 3.05, 1.94, 3.07, 1.94, 3.08, 1.94, 3.01, 1.94, 3.13, 1.82, -0.0, 3.39, -3.4, -0.0, 0.0, 3.18, -3.18, -0.0, 0.0, 3.14, -3.14, -0.01, 0.01, 3.06, -3.1, 0.0], "structure": {"cell_A": [[0.0, 3.999, 0.0], [-5.656, 0.0, 0.0], [0.0, 0.0, 38.4]], "symbols": "Fe Co Fe Co Fe Co Fe Co Fe Co Fe Co Fe Co Fe Co Fe Co Fe Co Fe Co Fe Co Sb Cr Cr Sb Sb Cr Cr Sb Sb Cr Cr Sb Sb Cr Cr Sb", "substrate_atoms": 24, "positions_from_the_learned_potential_A": [[-2.83, 2.0, 6.62], [-1.41, 0.0, 6.62], [-2.83, 0.0, 8.62], [-1.41, 2.0, 8.62], [-2.83, 2.0, 10.62], [-1.41, 0.0, 10.62], [-2.83, 0.0, 12.62], [-1.41, 2.0, 12.62], [-2.83, 2.0, 14.62], [-1.41, 0.0, 14.62], [-2.83, 0.0, 16.62], [-1.41, 2.0, 16.62], [0.0, 2.0, 6.62], [-4.24, 0.0, 6.62], [0.0, 0.0, 8.62], [-4.24, 2.0, 8.62], [0.0, 2.0, 10.62], [-4.24, 0.0, 10.62], [0.0, 0.0, 12.62], [-4.24, 2.0, 12.62], [0.0, 2.0, 14.62], [-4.24, 0.0, 14.62], [0.0, 0.0, 16.62], [-4.24, 2.0, 16.62], [-0.0, 3.99, 31.78], [-1.41, 1.99, 30.57], [-4.24, 1.99, 30.57], [-2.83, 3.99, 29.36], [-0.0, 1.99, 28.16], [-1.41, 3.99, 26.95], [-4.24, 3.99, 26.95], [-2.83, 1.99, 25.74], [-0.0, 3.99, 24.53], [-1.41, 1.99, 23.32], [-4.24, 1.99, 23.32], [-2.83, 3.99, 22.12], [-0.0, 1.99, 20.91], [-1.41, 3.99, 19.7], [-4.24, 3.99, 19.7], [-2.83, 1.99, 18.49]], "relaxed_positions_A": [[-2.83, 2.0, 6.62], [-1.41, 0.0, 6.62], [-2.83, 0.0, 8.62], [-1.41, 2.0, 8.62], [-2.83, 2.0, 10.62], [-1.41, 0.0, 10.62], [-2.83, -0.0, 12.62], [-1.42, 2.0, 12.6], [-2.83, 2.0, 14.61], [-1.41, -0.0, 14.61], [-2.83, -0.0, 16.66], [-1.38, 2.0, 16.5], [0.0, 2.0, 6.62], [-4.24, 0.0, 6.62], [0.0, 0.0, 8.62], [-4.24, 2.0, 8.62], [0.0, 2.0, 10.62], [-4.24, 0.0, 10.62], [0.0, -0.0, 12.61], [-4.24, 2.0, 12.6], [-0.0, 2.0, 14.59], [-4.25, -0.0, 14.62], [0.01, -0.0, 16.74], [-4.27, 2.0, 16.48], [0.01, 3.99, 31.46], [-1.4, 1.99, 30.25], [-4.23, 1.99, 30.25], [-2.82, 3.99, 29.04], [0.01, 1.99, 27.83], [-1.4, 3.99, 26.62], [-4.23, 3.99, 26.62], [-2.82, 1.99, 25.42], [0.01, 3.99, 24.21], [-1.42, 1.99, 23.02], [-4.21, 1.99, 23.01], [-2.81, 3.99, 21.74], [0.01, 1.99, 20.67], [-1.29, 3.99, 19.35], [-4.39, 3.99, 19.32], [-2.82, 2.0, 18.56]], "largest_force_eV_per_A": 0.068}, "run_times": ["structure search with the learned potential PET-MAD and D3 (40 atoms): 52 s on 16 vCPUs (AMD EPYC).", "r²SCAN+rVV10 relaxation of a slab in our DFT code, 3 runs (16 to 40 atoms): 50 to 704 s each on 16 vCPUs (AMD EPYC).", "r²SCAN+rVV10 single point of a slab in our DFT code, 3 runs (16 to 40 atoms): 15 to 144 s each on 16 vCPUs (AMD EPYC)."]}